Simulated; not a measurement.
{"formula": "SrVO3", "space_group": "Pm-3m", "property": "core-level shift in X-ray photoemission", "of": {"line": "O 1s", "reference": "IrO₂, in space group 136"}, "method": {"name": "r²SCAN without a U or spin–orbit coupling, with a core electron lifted to the Fermi level on one atom in a supercell of 40 atoms, and the valence electrons relaxed (ΔSCF). Our own script subtracts the reference crystal's result", "program": "VASP 6.6.1", "known_error": "Our only tests on magnets were ten lines of Fe, Co, Ni, NiO, Co₃Sn₂S₂, CuBi₂O₄ and VN (to which r²SCAN gives moments), of which divalent Cu's lay 1.5 eV below the measured one, and the others from 0.7 below to 0.4 above, while in ionic oxides without moments most lines were about 1 eV too high."}, "notes": ["The spins were started in the crystal's ferromagnetic order, but without its U. The reference, IrO₂, is calculated with no moments allowed, so any shift includes what the moments themselves do.", "A positive shift is a higher binding energy than the reference's. The initial-state part is from the level's depth in the ground state, and the screening part is positive where the hole is screened less well than in the reference. Satellites, vibrations and surfaces are left out.", "The level's depth is from the crystal's own cell, and the screening part from two runs of the supercell with the same settings, with the hole and without. There the hole's atom is a species of its own, and the others may have softer PAW files.", "The reference was calculated at its measured structure.", "The remaining notes are on the crystal's structure and ground state.", "A real form can lie above another if it is made at high pressure or temperature. DFT can also misrank two forms, as r²SCAN puts rutile above anatase, and hcp Co above bcc.", "r²SCAN+U can choose the wrong magnetic order, or give one to a crystal that really has none.", "A U can give moments to a compound with one d electron that really has none, as it does the metal SrVO₃, and VO₂, whose ions really pair."], "caution": "Some of these results are doubtful; see the notes after them.", "structure": {"cell": {"a": 3.844}, "sites": [["Sr", "1a", 0, 0, 0], ["V", "1b", 0.5, 0.5, 0.5], ["O", "3c", 0, 0.5, 0.5]], "relaxed_in": "r²SCAN+U (U = 1 eV on V)", "starting_structure": "a measured one from the Crystallography Open Database"}, "values": {"binding_energy_from_the_fermi_level_eV": 529.16, "binding_energy_shift_eV": -0.84, "initial_state_part_eV": -1.18, "screening_part_eV": 0.33, "counted_from": "the Fermi level", "reference_counted_from": "the Fermi level"}, "measured": ["The measured binding energy of the core level of its O atoms is 529.7 eV, for the 1s line, counted from the Fermi level, at room temperature, by x-ray photoemission, on a film (Lin et al., arXiv:1507.01507, 2015)."], "ground_state": {"method": "r²SCAN+U", "program": "our DFT code", "energy_above_hull_meV_per_atom": 12, "magnetic_order": "ferromagnetic"}, "notes_on_the_results": {"notes": ["A magnetic oxide or halide that has no gap here may be a false metal, whose orbitals can rearrange throughout the supercell once the hole lowers the symmetry, and so make the hole too cheap. A cell of 20 atoms gives the same cost within 0.1 eV, which shows no sign of such a rearrangement. It doesn't tell whether the real crystal has a gap.", "The remaining notes are on the crystal's structure and ground state.", "The crystal lies 12 meV per atom above another structure of this formula, one built by analogy with a form of CaVO₃, in space group Cmmm.", "The V ions lie on a symmetry axis and, by a rough count from the net moment, may have their d level partly filled, and no run started from a Jahn–Teller distortion that alternates from ion to ion. So r²SCAN+U could have missed a gap that needs such a distortion, or an order of the orbitals or charges.", "The crystal comes out as a metal with its U, which suits insulators: a U favours moments, and an order of charges or orbitals that would open a gap can be missed."]}, "run_times": {"this_property": ["VASP, r²SCAN ground state with its core levels, 2 runs: 61 s (6 atoms, 1,408 k-points) and 75 s (5 atoms, 1,458 k-points, spin-polarised) on 16 vCPUs (AMD EPYC).", "VASP, r²SCAN ΔSCF core-level binding energy from a ground state and a core-hole run, 3 runs: from 6.0 min (20 atoms, 5×5×5 k-mesh, spin-polarised) to 15 min (40 atoms, 54 k-points, spin-polarised) on 16 vCPUs, summing to 36 min.", "Together these used 10 vCPU-hours.", "Its runs, timed or not, include those on its reference."]}}